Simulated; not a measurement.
{"formula": "SrZnPH", "space_group": "P4/nmm", "property": "relaxed structure and formation energy", "method": {"name": "r²SCAN", "program": "dft", "known_error": "On compounds other than oxides and halides in our tests, it missed measured formation enthalpies by 0.06 eV per atom and volumes by 1.6% on average. Its competing phases and elements may have used any of our builds. Put on one zero, their energies agreed within 0.13 meV per atom in nine of ten, but about one magnetic run in fifty ended in another state."}, "notes": ["A learned potential took the relaxation's first steps, and DFT finished it. No distortion of lower symmetry was looked for, except any that an order of spins or orbitals brings, so the crystal may be unstable against one.", "The hull is built from a list of measured and predicted phases of these elements, in the same method. Most of those were relaxed by a learned potential and then loosely by DFT, which in a few left the potential's cell as it was.", "The formation energy leaves out zero-point energy, which matters with so much hydrogen.", "The formation energy is relative to fcc Sr (ferromagnetic in r²SCAN, unlike the real metal; the moments lower that metal by about 8 meV per Sr atom), hcp Zn, black P (measured enthalpies usually start from red P or else from white P, which lies higher) and H₂ molecules.", "The gap in r²SCAN is typically 20 to 30% too narrow, by our tests."], "values": {"formation_energy_eV_per_atom": -0.789, "energy_above_hull_meV_per_atom": 48, "cohesive_energy_eV_per_atom": 3.04, "band_gap_eV": 1.11, "gap_is_direct": true, "least_direct_gap_eV": 1.11, "density_g_per_cm3": 4.3, "volume_Å3_per_atom": 17.87, "magnetic_order": "none", "dimensions_of_bonding": 3, "is_polar": false, "nearest_neighbours_Å": {"Sr–H": 2.45, "Zn–P": 2.48}, "neighbours": {"Sr": "4 H at 2.45 Å and 4 P at 3.25 Å [SrH₄P₄ square antiprism]", "Zn": "4 P at 2.48 Å and 4 Zn at 2.83 Å [ZnP₄ tetrahedron]", "P": "4 Zn at 2.48 Å and 4 Sr at 3.25 Å", "H": "4 Sr at 2.45 Å"}, "shortest_distances_of_other_pairs_Å": {"Sr–Zn": 3.63}, "lowest_mixture_of_other_formulas": [{"formula": "SrZn2P2", "space_group": "P-3m1", "share_of_atoms": 0.625, "formation_energy_eV_per_atom": -0.838, "structure_is_from": "the Materials Project"}, {"formula": "SrH2", "space_group": "Pnma", "share_of_atoms": 0.375, "formation_energy_eV_per_atom": -0.661, "structure_is_from": "the Materials Project"}], "energy_above_that_mixture_meV_per_atom": -18}, "structure": {"origin_choice": 2, "cell": {"a": 4.009, "c": 8.894}, "sites": [["Sr", "2c", 0.25, 0.25, 0.3408], ["Zn", "2a", 0.75, 0.25, 0], ["P", "2c", 0.25, 0.25, 0.8367], ["H", "2b", 0.75, 0.25, 0.5]], "relaxed_in": "r²SCAN", "before_relaxation": {"source": "a calculated one, made by putting other elements into a structure from the Materials Project or the Crystallography Open Database and relaxing it with the learned potential PET-OMat", "space_group": "P4/nmm", "origin_choice": 2, "cell": {"a": 4.049, "c": 8.841}, "sites": [["Sr", "2c", 0.25, 0.25, 0.3406], ["Zn", "2a", 0.75, 0.25, 0], ["P", "2c", 0.25, 0.25, 0.8344], ["H", "2b", 0.75, 0.25, 0.5]]}}, "notes_on_the_results": {"notes": ["Through its 4 P and 4 H, Sr shares faces with 4 Sr, edges with 4 Sr and 4 Zn, and corners with 4 Sr and 8 Zn. Through its 4 P, Zn shares edges with 4 Sr and 4 Zn, and corners with 8 Sr and 4 Zn (Zn–P–Zn 108°).", "The crystal lies 48 meV per atom above another structure of this formula, one from Alexandria in space group P6_3mc. That structure has a formation energy of −0.837 eV per atom and 18.5 Å³ per atom, and is listed with 8 atoms in its primitive cell. On its own mesh of k-points, that structure's gap is 1.4 eV in r²SCAN.", "No moments survive from a start with parallel spins.", "The band gap is direct, at Z."]}, "run_times": {"relaxation_and_ground_state": ["r²SCAN single point, 2 runs (8 atoms): 12 s (294 k-points) and 14 s (64 k-points, spin-polarised) on 4 vCPUs (Intel Xeon).", "r²SCAN relaxation (8 atoms, 64 k-points, 5 steps): 14 s on 4 vCPUs (Intel Xeon).", "r²SCAN single point with band energies, 2 runs (8 atoms, 64 k-points): 8 s (bands at 11 k-points) and 12 s (bands at 64 k-points) on 4 vCPUs (Intel Xeon).", "Together these used 4.0 vCPU-minutes."]}}